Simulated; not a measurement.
{"formula": "Rb2BrF6", "space_group": "C2/m", "property": "band gap", "method": {"name": "HSE06, without phonons or spin–orbit coupling", "program": "dft", "known_error": "We have no test on such magnets, and in our tests on 44 magnetic insulators of 3d metals HSE06 missed the measured gap by 0.7 eV on average."}, "notes": ["Whether the gap is direct is judged in the zone of the magnetic cell, which is twice as large as the crystal's primitive cell and folds its bands.", "The remaining notes are on the crystal's structure and ground state.", "r²SCAN can choose the wrong magnetic order, or give one to a crystal that really has none."], "values": {"band_gap_eV": 2.34, "gap_type": "direct", "least_direct_gap_eV": 2.34, "sizes_of_the_largest_moments_within_atomic_spheres_μB": {"F": 0.24, "Br": 0.24}}, "structure": {"cell": {"a": 11.327, "b": 5.76, "c": 4.737, "beta": 89.44}, "sites": [["Rb", "4i", 0.3236, 0, 0.7172], ["Br", "2a", 0, 0, 0], ["F", "4i", 0.1883, 0, 0.2225], ["F", "8j", 0.0689, 0.2356, 0.7757]], "relaxed_in": "r²SCAN", "starting_structure": "a calculated one from the Alexandria database"}, "ground_state": {"method": "r²SCAN", "program": "dft", "energy_above_hull_meV_per_atom": 54, "band_gap_eV": 1.16, "magnetic_order": "antiferromagnetic"}, "run_times": {"this_property": ["HSE06 single point with band energies (18 atoms, 30 k-points, bands at 9 k-points, spin-polarised): 96 s on 16 vCPUs (Intel Xeon)."]}}